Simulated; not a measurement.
{"formula": "V4O3F9", "space_group": "C2", "property": "surface energy and band edges", "of": {"face": "(0 0 1)", "termination": "F, with half a plane of F at 0.43 Å and V at 1.52 Å beneath it as cut"}, "method": {"name": "r²SCAN+U (U = 1 eV on V) on a slab", "program": "dft"}, "notes": ["The cut isn't flat, but goes round some atoms.", "The cut breaks 12.7 V–F (1.94 to 2.03 Å) bonds per nm², for the two new faces together.", "In the slab, the orbitals that have a U started from the crystal's own filling. The free atoms were slightly shaken. The outer ions' other fillings weren't searched, and one may lie lower.", "The slab is bare and stoichiometric. A learned potential (PET-OMat) chose its cut and starting positions, from which r²SCAN+U relaxed it, with its middle held.", "The remaining notes are on the crystal's structure and ground state.", "In our tests on five chlorides and bromides, the gap in r²SCAN with a U was up to 1.5 eV too narrow. We have tested no fluoride, whose gap may be several eV too narrow.", "r²SCAN+U can choose the wrong magnetic order, or give one to a crystal that really has none.", "A U can give moments to a compound with one d electron that really has none, as it does the metal SrVO₃, and VO₂, whose ions really pair."], "caution": "Some of these results are doubtful; see the notes after them.", "structure": {"cell": {"a": 9.252, "b": 5.111, "c": 8.854, "beta": 108.22}, "sites": [["V", "4c", 0.1126, 0, 0.879], ["V", "4c", 0.1191, 0.4568, 0.3708], ["O", "2a", 0, 0.0741, 0], ["O", "4c", 0.0108, 0.2037, 0.2959], ["F", "2b", 0, 0.5856, 0.5], ["F", "4c", 0.0035, 0.6882, 0.201], ["F", "4c", 0.2388, 0.8999, 0.7473], ["F", "4c", 0.2434, 0.7855, 0.4485], ["F", "4c", 0.2465, 0.2929, 0.9499]], "relaxed_in": "r²SCAN+U (U = 1 eV on V)", "starting_structure": "a calculated one from the Materials Project", "slab": {"atoms": 64, "thickness_A": 16.8, "surface_cell": {"a": 5.11, "b": 9.25, "gamma": 90.0}}}, "values": {"surface_energy_J_per_m2": null, "ionisation_energy_eV": null, "electron_affinity_eV": null}, "ground_state": {"method": "r²SCAN+U", "program": "dft", "energy_above_hull_meV_per_atom": 5, "magnetic_order": "antiferromagnetic"}, "notes_on_the_results": {"notes": ["The slab, or the cell that it's set against, may not have kept the crystal's state of spins and orbitals. So its figures are unreliable, and none is given as a value."], "on_the_method": {"known_error": "None applies, since it gives no value."}}, "run_times": {"this_property": ["The learned potential PET-OMat, first guess at the structure, which DFT may not use (32 atoms): 8 s on 4 vCPUs (Intel Xeon).", "The learned potential PET-OMat, screening and relaxations of candidate slabs, 5 runs: from 98 s (at most 96 atoms, 1 face) to 6.2 min (at most 96 atoms, 9 faces) on 16 vCPUs (Intel Xeon), summing to 20 min.", "r²SCAN+U single point, 17 runs (spin-polarised): from 27 s (64 atoms, 8 k-points, cell with vacuum) to 51 min (160 atoms, 12 k-points, cell with vacuum) on 16 vCPUs, summing to 2.6 h.", "r²SCAN+U single point, 3 runs (spin-polarised, cell with vacuum): from 23 min (96 atoms, 77 k-points) to 62 min (160 atoms, 42 k-points) on 32 vCPUs (Intel Xeon), summing to 2.0 h.", "r²SCAN+U relaxation in a fixed cell, 12 runs (spin-polarised): from 4.7 min (32 atoms, 96 k-points, 10 steps) to 29 min (96 atoms, 10 k-points, cell with vacuum, 15 steps) on 16 vCPUs (Intel Xeon), summing to 3.1 h.", "r²SCAN+U single point with band energies, 2 runs (spin-polarised): 31 s (32 atoms, 64 k-points, bands at 1 k-point) and 9.0 min (96 atoms, 24 k-points, bands at 22 k-points, cell with vacuum) on 16 vCPUs (Intel Xeon).", "r²SCAN+U single point with band energies (32 atoms, 16 k-points, bands at 1 k-point, spin-polarised): 42 s on 4 vCPUs (Intel Xeon).", "HSE06 single point with band energies (32 atoms, 16 k-points, bands at 4 k-points, spin-polarised): 1.7 min on 16 vCPUs (Intel Xeon).", "HSE06 single point, with its SCF unconverged (64 atoms, 8 k-points, spin-polarised, cell with vacuum): 13 min on 16 vCPUs (AMD EPYC).", "HSE06 single point, unfinished (64 atoms, 8 k-points, spin-polarised, cell with vacuum): 20 h on 16 vCPUs (Intel Xeon).", "Together these used 488 vCPU-hours.", "These runs were for 7 cuts of its faces together."]}}